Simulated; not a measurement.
{"formula": "SrCa2LaSe4", "space_group": "P2/m", "property": "electric field gradients and quadrupole couplings", "method": {"name": "r²SCAN+rVV10", "program": "dft", "known_error": "In our tests on 74 crystals, 83 quadrupole couplings of various elements lay typically 10% from the measured ones, and within 25% four times in five, though small ones can be far off."}, "notes": ["The gradients are for atoms at rest. Vzz is the tensor's principal value of largest size. A coupling is the size of eQVzz/h, for the isotope's tabulated quadrupole moment Q (Stone, IAEA, INDC(NDS)-0833, 2021). A site's number counts its element's sites in the structure's order."], "caution": "Some of these results are doubtful; see the notes after them.", "structure": {"cell": {"a": 7.382, "b": 4.245, "c": 7.399, "beta": 109.37}, "sites": [["Sr", "1a", 0, 0, 0], ["Ca", "1e", 0.5, 0.5, 0], ["Ca", "1g", 0.5, 0, 0.5], ["La", "1f", 0, 0.5, 0.5], ["Se", "2m", 0.2612, 0, 0.7523], ["Se", "2n", 0.2616, 0.5, 0.257]], "relaxed_in": "r²SCAN+rVV10", "starting_structure": "a calculated one from the Alexandria database"}, "values": {"sites": {"Sr": {"Vzz_1e21_V_per_m2": -0.63, "asymmetry": 0.07, "isotope": "87Sr", "quadrupole_coupling_size_MHz": 4.67, "highest_NQR_line_MHz": 0.778}, "Ca1": {"Vzz_1e21_V_per_m2": 0.26, "asymmetry": 0.05, "isotope": "43Ca", "quadrupole_coupling_size_MHz": 0.257, "highest_NQR_line_MHz": 0.055}, "Ca2": {"Vzz_1e21_V_per_m2": 0.26, "asymmetry": 0.53, "isotope": "43Ca", "quadrupole_coupling_size_MHz": 0.256, "highest_NQR_line_MHz": 0.053}, "La": {"Vzz_1e21_V_per_m2": -1.32, "asymmetry": 0.29, "Vzz_axis": "at 55° to its shortest bond (to Se)", "isotope": "139La", "quadrupole_coupling_size_MHz": 6.57, "highest_NQR_line_MHz": 1.4}, "Se1": {"Vzz_1e21_V_per_m2": -0.38, "asymmetry": 0.48}, "Se2": {"Vzz_1e21_V_per_m2": 0.77, "asymmetry": 0.15}}}, "ground_state": {"method": "r²SCAN+rVV10", "program": "dft", "energy_above_hull_meV_per_atom": 46, "magnetic_order": "none"}, "notes_on_the_results": {"notes": ["At La, a coarser mesh of k-points changes the gradient by 8%.", "At Sr, Ca1, Ca2, Se1 and Se2, a coarser mesh of k-points may change the gradient by up to a quarter, or by 0.04 × 10²¹ V/m² where it is small."]}, "run_times": {"this_property": ["r²SCAN+rVV10 single point with electric field gradients, 2 runs (8 atoms): 18 s (864 k-points) and 21 s (1,760 k-points) on 16 vCPUs (AMD EPYC)."]}}